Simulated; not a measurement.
{"series": "A metal's adatom takes a ligand from the terrace and desorbs (the element that it takes: Cl; the atoms of that element that it already has: 0; its other ligands, which are O atoms: 3; the atoms of that element on the cell's terrace: 4)", "what_changes": "the metal and its face", "about": "These values are gathered from the members' own records, and the series may have further members that aren't given here. A pair of members is compared in the methods that have both. The methods disagree on it if two put it in opposite orders, each by more than any stated margin, and it's otherwise too close to tell if one is within that margin. Signs are counted likewise. A percentage is null where the mean size is within the margin. Agreement between methods doesn't show that they're right.", "quantities": [{"quantity": "the barrier to the ligand's uptake, from the lowest earlier minimum, in eV", "methods_and_checks": ["Plane-wave PAW DFT on slabs in the DFT code, with no zero-point terms. A learned potential proposed the structures, r²SCAN+rVV10 converged them, and any other method is a single point on those. This sort of step hasn't been checked against measurements. In a related check of 14 measured bonds of H, O, Cl and I atoms to metals, r²SCAN+rVV10 overbound by a mean 12% (28% in the four with a halogen), where RPBE erred by 5%. RPBE has no dispersion term, so can put a state that dispersion binds, as it does a large adsorbed molecule, far too high. The methods' agreement is therefore also counted without it. Each member's path starts from just one arrangement. So a difference of several tenths of an eV, or as much as a barrier itself, may only reflect the side from which the ligand comes, or a missed path."], "members": [{"member": "Re on Re(0001)", "note": "Another ligand's bond also changes on the way, so the path isn't that of this uptake alone. One of its adsorbed product's ligands still sits in a hollow of the terrace."}, {"member": "Ru on Ru(0001)", "note": "Its own record lists a doubt.", "r²SCAN+rVV10": 0.85, "rev-vdW-DF2": 0.81, "RPBE": 0.88}, {"member": "Ru on Ru(10-10)", "note": "Its own record lists a doubt.", "r²SCAN+rVV10": 0.18, "rev-vdW-DF2": 0.18, "RPBE": 0.11}], "agreement": {"margin": 0.03, "all methods but RPBE": {"on_each_member's_sign": {"agree": 2, "disagree": 0}, "on_each_pair's_order": {"agree": 1, "disagree": 0}}, "all methods": {"on_each_member's_sign": {"agree": 2, "disagree": 0}, "on_each_pair's_order": {"agree": 1, "disagree": 0}}, "rev-vdW-DF2 against r²SCAN+rVV10": {"on_each_member's_sign": {"agree": 2, "disagree": 0}, "on_each_pair's_order": {"agree": 1, "disagree": 0}, "mean_difference": -0.02, "mean_absolute_difference_as_percent_of_the_mean_size": 3.9, "mean_absolute_difference_in_changes_between_members_as_percent_of_their_mean_size": 6.0}, "RPBE against r²SCAN+rVV10": {"on_each_member's_sign": {"agree": 2, "disagree": 0}, "on_each_pair's_order": {"agree": 1, "disagree": 0}, "mean_difference": -0.02, "mean_absolute_difference_as_percent_of_the_mean_size": 9.7, "mean_absolute_difference_in_changes_between_members_as_percent_of_their_mean_size": 14.9}}}, {"quantity": "the reaction energy of the ligand's uptake, to the lowest adsorbed product found, in eV", "methods_and_checks": ["Plane-wave PAW DFT on slabs in the DFT code, with no zero-point terms. A learned potential proposed the structures, r²SCAN+rVV10 converged them, and any other method is a single point on those. This sort of step hasn't been checked against measurements. In a related check of 14 measured bonds of H, O, Cl and I atoms to metals, r²SCAN+rVV10 overbound by a mean 12% (28% in the four with a halogen), where RPBE erred by 5%. RPBE has no dispersion term, so can put a state that dispersion binds, as it does a large adsorbed molecule, far too high. The methods' agreement is therefore also counted without it."], "members": [{"member": "Re on Re(0001)", "note": "Its own record lists a doubt. One of its adsorbed product's ligands still sits in a hollow of the terrace.", "r²SCAN+rVV10": 0.78, "rev-vdW-DF2": 0.92}, {"member": "Ru on Ru(0001)", "note": "Its own record lists a doubt.", "r²SCAN+rVV10": 0.65, "rev-vdW-DF2": 0.62, "RPBE": 0.84}, {"member": "Ru on Ru(10-10)", "note": "Its own record lists a doubt.", "r²SCAN+rVV10": -0.17, "rev-vdW-DF2": -0.14, "RPBE": -0.15}]}, {"quantity": "the desorption energy of the lowest adsorbed product found, in eV", "methods_and_checks": ["Plane-wave PAW DFT on slabs in the DFT code, with no zero-point terms. A learned potential proposed the structures, r²SCAN+rVV10 converged them, and any other method is a single point on those. This sort of step hasn't been checked against measurements. In a related check of 14 measured bonds of H, O, Cl and I atoms to metals, r²SCAN+rVV10 overbound by a mean 12% (28% in the four with a halogen), where RPBE erred by 5%. RPBE has no dispersion term, so can put a state that dispersion binds, as it does a large adsorbed molecule, far too high. The methods' agreement is therefore also counted without it."], "members": [{"member": "Re on Re(0001)", "note": "Its own record lists a doubt. One of its adsorbed product's ligands still sits in a hollow of the terrace.", "r²SCAN+rVV10": 3.55, "rev-vdW-DF2": 2.87}, {"member": "Ru on Ru(0001)", "note": "Its own record lists a doubt.", "r²SCAN+rVV10": 5.95, "rev-vdW-DF2": 5.3, "RPBE": 3.11}, {"member": "Ru on Ru(10-10)", "note": "Its own record lists a doubt.", "r²SCAN+rVV10": 7.41, "rev-vdW-DF2": 6.71, "RPBE": 4.11}]}, {"quantity": "the reaction energy, to the product in the gas, in eV", "methods_and_checks": ["Plane-wave PAW DFT on slabs in the DFT code, with no zero-point terms. A learned potential proposed the structures, r²SCAN+rVV10 converged them, and any other method is a single point on those. This sort of step hasn't been checked against measurements. In a related check of 14 measured bonds of H, O, Cl and I atoms to metals, r²SCAN+rVV10 overbound by a mean 12% (28% in the four with a halogen), where RPBE erred by 5%. RPBE has no dispersion term, so can put a state that dispersion binds, as it does a large adsorbed molecule, far too high. The methods' agreement is therefore also counted without it."], "members": [{"member": "Re on Re(0001)", "note": "Its own record lists a doubt. One of its adsorbed product's ligands still sits in a hollow of the terrace.", "r²SCAN+rVV10": 4.33, "rev-vdW-DF2": 3.79, "RPBE": 2.17}, {"member": "Ru on Ru(0001)", "note": "Its own record lists a doubt.", "r²SCAN+rVV10": 6.61, "rev-vdW-DF2": 5.92, "RPBE": 3.95}, {"member": "Ru on Ru(10-10)", "note": "Its own record lists a doubt.", "r²SCAN+rVV10": 7.25, "rev-vdW-DF2": 6.57, "RPBE": 3.96}], "agreement": {"margin": 0.03, "all methods but RPBE": {"on_each_member's_sign": {"agree": 3, "disagree": 0}, "on_each_pair's_order": {"agree": 3, "disagree": 0}}, "all methods": {"on_each_member's_sign": {"agree": 3, "disagree": 0}, "on_each_pair's_order": {"agree": 2, "disagree": 0, "too_close_to_tell": 1}}, "rev-vdW-DF2 against r²SCAN+rVV10": {"on_each_member's_sign": {"agree": 3, "disagree": 0}, "on_each_pair's_order": {"agree": 3, "disagree": 0}, "mean_difference": -0.637, "mean_absolute_difference_as_percent_of_the_mean_size": 10.5, "mean_absolute_difference_in_changes_between_members_as_percent_of_their_mean_size": 5.1}, "RPBE against r²SCAN+rVV10": {"on_each_member's_sign": {"agree": 3, "disagree": 0}, "on_each_pair's_order": {"agree": 2, "disagree": 0, "too_close_to_tell": 1}, "mean_difference": -2.7, "mean_absolute_difference_as_percent_of_the_mean_size": 44.6, "mean_absolute_difference_in_changes_between_members_as_percent_of_their_mean_size": 38.7}}}]}